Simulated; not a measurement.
{"formula": "Ca6Bi3P", "space_group": "C2/m", "property": "relaxed structure and formation energy", "method": {"name": "r²SCAN+rVV10", "program": "our DFT code"}, "notes": ["A learned potential took the relaxation's first steps, and DFT finished it. No distortion of lower symmetry was looked for, except any that an order of spins or orbitals brings, so the crystal may be unstable against one.", "The values with spin–orbit coupling rest on a further run, with no atom moved. All the others leave it out. In our tests on six compounds, our DFT code and VASP differed by 0.01 eV per atom on average in the coupling's effect on the formation energy.", "The hull is built from a list of measured and predicted phases of these elements, in the same method. Most of those were relaxed by a learned potential and then loosely by DFT, which in a few left the potential's cell as it was.", "Without spin–orbit coupling, which lowers free atoms of Tl, Pb, Bi and Po, the cohesive energy is too high.", "A label such as Ca1 counts that element's sites, in the structure's order.", "The formation energy is relative to fcc Ca, rhombohedral Bi and black P (measured enthalpies usually start from red P or else from white P, which lies higher).", "Our list of phases has no other structure of this formula, so none was compared.", "Without spin–orbit coupling, the gap in r²SCAN+rVV10 of a compound of Pb, Bi or Po can be far wider than the real one, as it is in PbTe and Bi₂Te₃.", "With spin–orbit coupling a gap in r²SCAN+rVV10 is usually too narrow, so it needn't be nearer the real one than the gap without."], "values": {"formation_energy_eV_per_atom": -1.029, "energy_above_hull_meV_per_atom": 111, "cohesive_energy_eV_per_atom": 3.48, "band_gap_eV": 1.21, "gap_is_direct": true, "least_direct_gap_eV": 1.21, "density_g_per_cm3": 4.3, "volume_Å3_per_atom": 34.7, "magnetic_order": "none", "formation_energy_with_spin_orbit_eV_per_atom": -1.013, "band_gap_with_spin_orbit_eV": 0.86, "least_direct_gap_with_spin_orbit_eV": 0.86, "dimensions_of_bonding": 3, "is_polar": false, "nearest_neighbours_Å": {"Ca–P": 2.77, "Ca–Bi": 3.03}, "neighbours": {"Ca1": "1 P at 2.88 Å, 4 Bi (1 at 3.12, 1 at 3.18 and 2 at 4.01 Å) and 2 Ca at 3.91 Å [1 more Bi at 4.77 Å]", "Ca2": "1 P at 2.77 Å and 3 Bi (1 at 3.03, 1 at 3.28 and 1 at 3.33 Å) [CaPBi₃, with angles of 99 to 145°]", "Bi1": "6 Ca (4 at 3.03 and 2 at 3.12 Å) [octahedron, angles 80 to 100°]", "Bi2": "7 Ca (5 at 3.18 to 3.33 and 2 at 4.01 Å) [2 more Ca at 4.54 Å]", "P": "6 Ca (4 at 2.77 and 2 at 2.88 Å) [PCa₆ octahedron, angles 86 to 94°]"}, "shortest_distances_of_other_pairs_Å": {"Ca–Ca": 3.78}, "lowest_mixture_of_other_formulas": [{"formula": "Ca3Bi2", "space_group": "Pnma", "share_of_atoms": 0.5, "formation_energy_eV_per_atom": -1.056, "structure_is_from": "our own calculations"}, {"formula": "Ca3BiP", "space_group": "Pnma", "share_of_atoms": 0.5, "formation_energy_eV_per_atom": -1.223, "structure_is_from": "OQMD"}], "energy_above_that_mixture_meV_per_atom": 111}, "structure": {"cell": {"a": 13.547, "b": 7.699, "c": 7.938, "beta": 123.04}, "sites": [["Ca", "4i", 0.2648, 0, 0.1439], ["Ca", "8j", 0.0772, 0.2543, 0.3416], ["Bi", "2a", 0, 0, 0], ["Bi", "4i", 0.2449, 0, 0.7258], ["P", "2d", 0, 0.5, 0.5]], "relaxed_in": "r²SCAN+rVV10", "before_relaxation": {"source": "a calculated one from the Alexandria database", "space_group": "C2/m", "cell": {"a": 13.62, "b": 7.756, "c": 8.018, "beta": 122.94}, "sites": [["Ca", "4i", 0.2659, 0, 0.1471], ["Ca", "8j", 0.0765, 0.254, 0.3422], ["Bi", "2a", 0, 0, 0], ["Bi", "4i", 0.2442, 0, 0.7274], ["P", "2d", 0, 0.5, 0.5]]}}, "notes_on_the_results": {"notes": ["No moments survive from a start with parallel spins.", "The band gap is direct, at Γ."], "on_the_method": {"known_error": "On compounds with a large volume per atom in our tests, it missed measured formation enthalpies by 0.06 eV per atom and volumes by 1.7% on average. Its competing phases and elements may have used any of our builds. Put on one zero, their energies agreed within 0.13 meV per atom in nine of ten, but about one magnetic run in fifty ended in another state."}}, "run_times": {"relaxation_and_ground_state": ["The learned potential PET-MAD, first guess at the structure, which DFT may not use (10 atoms): 11 s on 4 vCPUs (AMD EPYC).", "Our DFT code, r²SCAN+rVV10 single point, 2 runs (10 atoms): 7 s (16 k-points) and 14 s (3×3×3 k-mesh, spin-polarised) on 4 vCPUs (AMD EPYC).", "Our DFT code, r²SCAN+rVV10 single point (10 atoms, 120 k-points): 7 s on 16 vCPUs (AMD EPYC).", "Our DFT code, r²SCAN+rVV10 relaxation (10 atoms, 3×3×3 k-mesh, 6 steps): 9 s on 16 vCPUs (AMD EPYC).", "Our DFT code, r²SCAN+rVV10 single point with band energies (10 atoms, 3×3×3 k-mesh, bands at 80 k-points): 11 s on 16 vCPUs (AMD EPYC).", "Our DFT code, r²SCAN+rVV10 single point with band energies, 2 runs (10 atoms, 3×3×3 k-mesh): 13 s (bands at 17 k-points) and 16 s (bands at 32 k-points) on 4 vCPUs (AMD EPYC).", "Our DFT code, r²SCAN+rVV10+SOC single point with band energies, 2 runs (10 atoms, 16 k-points): 11 s (bands at 10 k-points) and 14 s (with a search for the band edges over many further k-points) on 16 vCPUs (AMD EPYC).", "Together these used 18 vCPU-minutes."]}}